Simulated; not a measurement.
{"material": "GaN with Mg on 8.33% of the cation sites and Hf on 8.33% of the cation sites, as a (0001) film at 0% biaxial strain", "series": ["GaN with 4 Mg on cation sites and 4 X on cation sites, in a cell of 48 formula units, as a film at 0% strain: the element X changes", "GaN with 4 X on cation sites and 4 Hf on cation sites, in a cell of 48 formula units, as a film at 0% strain: the element X changes", "GaN with n Mg on cation sites and n Hf on cation sites, in a cell of 48 formula units, as a film at 0% strain: the number n changes", "GaN with 4 Mg on cation sites and 4 Hf on cation sites, in a cell of 48 formula units, as a film: the strain changes"], "method": "Plane-wave PAW DFT in our DFT code, with static nuclei, in a neutral periodic cell of 48 formula units, Ga40Mg4Hf4N48. Structures were searched with the learned potential PET-MAD, which also proposed the steps, and relaxed on r²SCAN+rVV10's forces at the k-point (¼, ¼, ¼). Values in r²SCAN, PBEsol and LDA are each relaxed again in that functional, on its own lattice, and HSE06's are single points on the r²SCAN+rVV10 structures. Energies, gaps and charges are taken on four k-points that include Γ, after a search for lower electronic states, which also tries spin in the main method, and in the others if the gap is narrow. A gap is between the last filled and the first empty level there, a defect's included. The smooth cutoff is centred at 570 eV, or 510 eV in HSE06. The film is a bulk cell with no surfaces, whose plane is held at this strain from the same composition's stress-free wurtzite phase (positive is tensile). Its height is free. The cations are in one fixed quasi-random arrangement. VASP 6.6.1 repeated the r²SCAN+rVV10 points at (¼, ¼, ¼) and 600 eV. Coordinations are Hoppe's effective ones, with their weighted bond lengths. The dopants' and vacancies' sites aren't searched again in the reversed state, so it can differ in energy. Uniform reversal is a climbing elastic band on which the columns of atoms along c are held in step. The atoms are otherwise free. A barrier is its top over the starting state. That top wasn't tested for a second unstable direction, so a lower way may lie beside it. The polarisation is half the charge that a reversal moves along c, by Berry phases. Those phases, and the images' and the reversed state's energies, are at (¼, ¼, ¼). The steepest slope is the field along c at which the band's own path would run downhill throughout. Nothing is relaxed in a field, so it only estimates the intrinsic coercive field. Real films switch by nuclei and moving walls, at lower fields. The free path holds no atoms, and its barrier depends on the cell's size. It was searched with PET-MAD, on which its way between the saddles rests. The other methods have only the saddle that is highest in the main one.", "known_errors": ["The checks against measurements give mean differences, for r²SCAN+rVV10 unless another method is named. Our marks were set beforehand. A value's is in brackets, and changes between compositions or stresses have to be within 50% of their size, with 80% going the right way.", "The polarisation, against the remanent one of AlScN, AlBN, AlYN, AlGdN, GaScN and ZnMgO films: 7% off on 15 values (mark 10%); the changes are 37% off; 6 of 6 go the right way. This met our marks.", "The steepest slope of a uniform reversal's energy against its polarisation, in stress-free cells, against alloy films' coercive fields: 4.0 times as large on 9 values (mark 50%). This missed our marks. In clamped AlScN it's 6 times. Films switch by nuclei and moving walls.", "That slope's relative changes, against those of coercive fields: the changes are 39% off; 12 of 14 go the right way. This met our marks.", "Barriers have no measured values. Other dopants weren't checked, nor the effects of vacancies.", "VASP's r²SCAN+rVV10 differs by 1% on 6 barriers (of 228 meV per formula unit on average).", "In undoped crystals, on 24 barriers (of 409 meV per formula unit on average), the differences from the RPA are 3% for r²SCAN+rVV10, 4% for r²SCAN, 8% for PBEsol, 4% for LDA and 2% for HSE06.", "The free path is searched twice, the second time harder, and the lower sound one is kept. ", "Our DFT code warns that the Berry phases' mesh is coarse, but 2×2×4 k-points changed 7 polarisations by 0.2% at most.", "Another quasi-random arrangement of the dopants changed 12 uniform barriers by 4% on average, and 19 meV per formula unit at most."], "starting_state": {"r²SCAN+rVV10": {"a_A": 3.229, "c_A": 5.189, "c_over_a": 1.607, "mean_u": 0.3806, "least_and_most_buckling_of_a_column_A": [0.47, 0.67], "volume_per_cation_site_A3": 23.42, "by_element": {"Ga": {"coordination": 4.0, "bond_A": 1.949, "bader_charge_e": 1.66}, "Mg": {"coordination": 4.0, "bond_A": 2.057, "bader_charge_e": 1.7}, "Hf": {"coordination": 4.0, "bond_A": 2.04, "bader_charge_e": 2.33}, "N": {"coordination": 3.9, "bond_A": 1.964, "bader_charge_e": -1.72}}, "mean_stress_in_the_plane_GPa": 0.0}, "gap_eV": {"r²SCAN+rVV10": 2.27, "HSE06": 3.11}}, "uniform_reversal": {"by the layered hexagonal structure": {"motion": "Each buckled layer flattens, and buckles the other way.", "barrier_meV_per_formula_unit": {"r²SCAN+rVV10": 439.3, "r²SCAN": 436.0, "PBEsol": 417.7, "LDA": 437.2, "HSE06": 443.1, "r²SCAN+rVV10 in VASP": 446.8}, "polarisation_uC_per_cm2": {"r²SCAN+rVV10": 126.7, "r²SCAN": 126.2, "PBEsol": 126.4, "LDA": 128.9}, "steepest_slope_as_a_field_there_and_back_MV_per_cm": {"r²SCAN+rVV10": [35.4, 35.4], "r²SCAN": [35.3, 35.0], "PBEsol": [33.6, 33.6], "LDA": [35.4, 35.4]}, "reversed_state's_energy_meV_per_formula_unit": {"r²SCAN+rVV10": 3.3, "r²SCAN": 3.3, "PBEsol": 3.2, "LDA": 3.3}, "r²SCAN+rVV10": {"anions'_mean_travel_against_the_cations_A": 1.239, "effective_charge_of_an_anion_over_that_travel_e": -2.99, "images": {"charge_switched_uC_per_cm2": [0.0, 3.9, 12.4, 27.9, 51.8, 84.6, 126.0, 175.3, 211.7, 235.4, 247.7, 251.6, 253.3], "energy_meV_per_formula_unit": [0.0, 7.8, 34.2, 98.5, 220.8, 366.5, 439.6, 337.5, 162.8, 53.8, 14.2, 5.1, 3.3], "largest_force_left_eV_per_A": 0.04}}, "top": {"r²SCAN+rVV10": {"a_A": 3.229, "c_A": 4.958, "c_over_a": 1.536, "mean_u": 0.4996, "least_and_most_buckling_of_a_column_A": [-0.01, 0.0], "volume_per_cation_site_A3": 22.38, "by_element": {"Ga": {"coordination": 3.1, "bond_A": 1.859, "bader_charge_e": 1.69}, "Mg": {"coordination": 3.5, "bond_A": 1.987, "bader_charge_e": 1.7}, "Hf": {"coordination": 4.0, "bond_A": 2.024, "bader_charge_e": 2.36}, "N": {"coordination": 3.2, "bond_A": 1.879, "bader_charge_e": -1.75}}, "mean_stress_in_the_plane_GPa": -18.6}, "gap_eV": {"r²SCAN+rVV10": 2.05, "HSE06": 2.85}}}}, "lowest_free_path_found": {"search": "PET-MAD relaxed 10 paths, towards 1 reversed state. The one that was kept, by its r²SCAN+rVV10 top, began as the route by the layered hexagonal structure, taken by single columns. It has 18 high summits in PET-MAD, of which r²SCAN+rVV10 refined 1.", "barrier_meV_per_formula_unit": {"r²SCAN+rVV10": 103.7, "r²SCAN": 97.8, "PBEsol": 97.0, "LDA": 103.7, "HSE06": 95.3, "r²SCAN+rVV10 in VASP": 105.0}, "r²SCAN+rVV10": {"barrier_eV_per_cell": 4.98, "barrier_over_the_lowest_uniform_one": 0.24, "columns_at_the_top": {"under a fifth of the way": 8, "on their way": 1, "over four fifths of the way": 15}}, "top": {"r²SCAN+rVV10": {"a_A": 3.229, "c_A": 5.283, "c_over_a": 1.636, "mean_u": 0.5383, "least_and_most_buckling_of_a_column_A": [-0.71, 0.65], "volume_per_cation_site_A3": 23.85, "by_element": {"Ga": {"coordination": 3.9, "bond_A": 1.942, "bader_charge_e": 1.66}, "Mg": {"coordination": 3.9, "bond_A": 2.047, "bader_charge_e": 1.7}, "Hf": {"coordination": 4.0, "bond_A": 2.034, "bader_charge_e": 2.33}, "N": {"coordination": 3.9, "bond_A": 1.956, "bader_charge_e": -1.72}}, "mean_stress_in_the_plane_GPa": -1.6}, "gap_eV": {"r²SCAN+rVV10": 2.1, "HSE06": 2.93}}}, "changes": {"from": "GaN with Mg on 8.33% of the cation sites and Hf on 8.33% of the cation sites, stress-free", "the barrier to uniform reversal by the layered hexagonal structure, in meV per formula unit": {"r²SCAN+rVV10": 98.9, "r²SCAN": 87.7, "PBEsol": 95.3, "LDA": 103.9, "HSE06": 100.1, "methods_agree_on_the_sign": "yes"}, "the barrier on the lowest free path found, in meV per formula unit": {"r²SCAN+rVV10": 1.0, "r²SCAN": 0.8, "PBEsol": 1.0, "LDA": 1.2, "HSE06": 1.9, "methods_agree_on_the_sign": "too close to tell"}, "the polarisation that reverses by the layered hexagonal structure, in μC/cm²": {"r²SCAN+rVV10": 0.1, "r²SCAN": 0.0, "PBEsol": 0.0, "LDA": 0.0, "methods_agree_on_the_sign": "too close to tell"}}, "r²SCAN+rVV10_structure_at_the_top_by_the_layered_hexagonal_structure": {"cell_A": [[9.686, 0.0, 0.0], [0.0, 11.184, 0.0], [0.0, 0.0, 9.917]], "fractional_positions": {"Ga": "0.0068 0.9993 0.9698; 0.1698 0.2450 0.9691; 0.0011 0.1629 0.2164; 0.1668 0.4111 0.2159; 0.9917 0.9985 0.4718; 0.1598 0.2462 0.4726; 0.9986 0.1663 0.7244; 0.1641 0.4114 0.7232; 0.0036 0.5005 0.9651; 0.1674 0.7562 0.9460; 0.0054 0.6724 0.2175; 0.1657 0.9227 0.2453; 0.9950 0.5006 0.4759; 0.1638 0.7514 0.4930; 0.0000 0.6663 0.7229; 0.1639 0.9225 0.6990; 0.3316 0.0000 0.9693; 0.4944 0.2493 0.9471; 0.3334 0.1685 0.2427; 0.4948 0.4041 0.2138; 0.5079 0.2460 0.4937; 0.3314 0.1631 0.7012; 0.3318 0.4979 0.9545; 0.4988 0.7517 0.9475; 0.4979 0.9290 0.2223; 0.5042 0.7541 0.4929; 0.5018 0.9221 0.7189; 0.8348 0.2522 0.9640; 0.6623 0.1628 0.1946; 0.6707 0.9991 0.4720; 0.8298 0.2455 0.4753; 0.6680 0.1628 0.7424; 0.8364 0.4162 0.7214; 0.6657 0.5008 0.9500; 0.8378 0.7481 0.9652; 0.8358 0.9216 0.1959; 0.6708 0.4999 0.4911; 0.8355 0.7533 0.4763; 0.6735 0.6713 0.7208; 0.8350 0.9187 0.7438", "Mg": "0.3357 0.0008 0.4727; 0.5009 0.4150 0.7260; 0.3328 0.6682 0.7236; 0.6638 0.9986 0.9680", "Hf": "0.3293 0.6680 0.2128; 0.3324 0.4954 0.4838; 0.8336 0.4141 0.2194; 0.6660 0.6711 0.2211", "N": "0.0007 0.0008 0.2187; 0.1642 0.2474 0.2190; 0.9955 0.1642 0.4736; 0.1514 0.4109 0.4668; 0.9981 0.0021 0.7224; 0.1653 0.2472 0.7222; 0.9995 0.1673 0.9668; 0.1680 0.4140 0.9718; 0.0110 0.5075 0.2161; 0.1611 0.7602 0.2200; 0.9986 0.6648 0.4764; 0.1569 0.9153 0.4717; 0.9999 0.4985 0.7243; 0.1611 0.7557 0.7188; 0.0048 0.6656 0.9634; 0.1690 0.9173 0.9724; 0.3305 0.0042 0.2321; 0.4998 0.2437 0.2188; 0.3331 0.1785 0.4726; 0.5132 0.4119 0.4794; 0.3317 0.9984 0.7100; 0.5004 0.2407 0.7216; 0.3336 0.1648 0.9711; 0.4980 0.4185 0.9596; 0.3332 0.4881 0.2394; 0.4968 0.7653 0.2195; 0.3346 0.6751 0.4557; 0.5096 0.9153 0.4782; 0.3237 0.4974 0.6983; 0.5087 0.7513 0.7205; 0.3315 0.6635 0.9819; 0.4905 0.9129 0.9624; 0.6681 0.9992 0.2096; 0.8325 0.2391 0.2158; 0.6686 0.1631 0.4690; 0.8321 0.4146 0.4525; 0.6710 0.9993 0.7295; 0.8324 0.2527 0.7235; 0.6663 0.1761 0.9673; 0.8340 0.4206 0.9880; 0.6520 0.4941 0.2166; 0.8440 0.7560 0.2178; 0.6688 0.6647 0.4545; 0.8316 0.9147 0.4679; 0.6771 0.5061 0.7241; 0.8363 0.7522 0.7235; 0.6660 0.6670 0.9867; 0.8423 0.9129 0.9711"}}, "run_times": ["one route's r²SCAN+rVV10 relaxations and elastic bands in our DFT code, with starts and steps from PET-MAD (96 atoms): 681 s on 8 vCPUs (AMD EPYC 9755).", "a search for paths with PET-MAD, and its r²SCAN+rVV10 saddles in our DFT code, 2 runs (96 atoms): 2,778 to 5,708 s each on 16 vCPUs (AMD EPYC 9755, Intel Xeon 6975P-C).", "r²SCAN+rVV10 single points in our DFT code, with a search for lower electronic states and Bader charges (96 atoms): 915 s on 8 vCPUs (AMD EPYC 9755).", "the phases, bands and saddle relaxed again in r²SCAN, in our DFT code, with steps from PET-MAD (96 atoms): 770 s on 8 vCPUs (AMD EPYC 9755).", "r²SCAN single points in our DFT code, with a search for lower electronic states (96 atoms): 382 s on 8 vCPUs (AMD EPYC 9755).", "the phases, bands and saddle relaxed again in PBEsol, in our DFT code, with steps from PET-MAD (96 atoms): 602 s on 8 vCPUs (AMD EPYC 9755).", "PBEsol single points in our DFT code, with a search for lower electronic states (96 atoms): 81 s on 8 vCPUs (AMD EPYC 9755).", "the phases, bands and saddle relaxed again in LDA, in our DFT code, with steps from PET-MAD (96 atoms): 502 s on 8 vCPUs (AMD EPYC 9755).", "LDA single points in our DFT code, with a search for lower electronic states (96 atoms): 75 s on 8 vCPUs (AMD EPYC 9755).", "HSE06 single points in our DFT code, with a search for lower electronic states (96 atoms): 33 s on one H100.", "r²SCAN+rVV10 single points in our DFT code, with a search for lower electronic states and Berry phases (96 atoms): 608 s on 8 vCPUs (AMD EPYC 9755).", "r²SCAN single points in our DFT code, with a search for lower electronic states and Berry phases (96 atoms): 642 s on 8 vCPUs (AMD EPYC 9755).", "PBEsol single points in our DFT code, with a search for lower electronic states and Berry phases (96 atoms): 199 s on 8 vCPUs (AMD EPYC 9755).", "LDA single points in our DFT code, with a search for lower electronic states and Berry phases (96 atoms): 208 s on 8 vCPUs (AMD EPYC 9755)."]}